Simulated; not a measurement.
{"formula": "VOF2", "space_group": "P2", "property": "altermagnetism and spin splitting", "method": {"name": "r²SCAN+U (U = 1 eV on V)", "program": "dft", "known_error": "Its classing of a given order agreed with a second analysis for all 137 antiferromagnets in our tests, so it is as sure as the calculated order and structure."}, "notes": ["In the calculated order, spins are opposed in all of the V1–V1 pairs at 3.59 Å and in all of the V1–V2 pairs at 3.63 Å. An element's sites are numbered as they come in the structure. The real crystal's pattern can be another.", "The remaining notes are on the crystal's structure and ground state.", "In our tests on five chlorides and bromides, the gap in r²SCAN with a U was up to 1.5 eV too narrow. We have tested no fluoride, whose gap may be several eV too narrow.", "r²SCAN+U can choose the wrong magnetic order, or give one to a crystal that really has none.", "A U can give moments to a compound with one d electron that really has none, as it does the metal SrVO₃, and VO₂, whose ions really pair."], "caution": "The crystal's structure or ground state is in some doubt; see the notes after the results.", "values": {"is_altermagnet": false, "largest_spin_moment_within_a_sphere_μB": 0.74, "best_other_order_less_best_altermagnet_meV_per_magnetic_atom": -1.0}, "structure": {"cell": {"a": 5.338, "b": 5.119, "c": 7.367, "beta": 92.47}, "sites": [["V", "2e", 0.0354, 0, 0.2434], ["V", "2e", 0.4544, 0.5097, 0.743], ["O", "2e", 0.2103, 0.3309, 0.7052], ["O", "2e", 0.218, 0.7592, 0.2028], ["F", "1a", 0, 0.144, 0], ["F", "1b", 0, 0.9374, 0.5], ["F", "1c", 0.5, 0.4352, 0], ["F", "1d", 0.5, 0.6442, 0.5], ["F", "2e", 0.2867, 0.8329, 0.8031], ["F", "2e", 0.2903, 0.256, 0.3081]], "relaxed_in": "r²SCAN+U (U = 1 eV on V)", "starting_structure": "a calculated one from the Materials Project"}, "ground_state": {"method": "r²SCAN+U", "program": "dft", "energy_above_hull_meV_per_atom": 30, "magnetic_order": "antiferromagnetic"}, "notes_on_the_results": {"notes": ["It isn't an altermagnet, since a translation takes one spin's atoms to the other's, which makes the two spins' bands the same at every k-point. Of the orders that were searched, the best altermagnet lies 1 meV per V higher. That compares the best order of each sort on the structure and k-points of the search's rougher runs, and so leaves out what each gains by relaxing.", "The remaining notes are on the crystal's structure and ground state.", "The crystal lies 30 meV per atom above another structure of this formula, one from our own calculations in space group Cc."]}}